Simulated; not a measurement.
{"formula": "SrSb6S8I4", "space_group": "P-1", "property": "Mössbauer parameters", "of": {"nucleus": "121Sb"}, "method": {"name": "r²SCAN+rVV10", "program": "dft", "known_error": "In our tests its isomer shifts missed 16 measured ones by 0.5 mm/s on average, and its quadrupole couplings missed 83 measured ones of various elements, three of them Sb's, by 10% in the median."}, "notes": ["The parameters are for atoms at rest. Velocities are for the γ ray of 37.13 keV. The coupling is eQVzz, for the ground level's tabulated quadrupole moment Q of −543 mb (Stone, IAEA, INDC(NDS)-0833, 2021). A site's number counts its element's sites in the structure's order.", "The isomer shift is against InSb, from the density at the nucleus by a straight line that is fitted to the measured shifts of 16 sites. In our tests that line put InSb itself at +0.47 mm/s, and not at zero. How well it ranks similar crystals hasn't been tested.", "Spin–orbit coupling is left out, which can move the gradients at and beside Sb and I. In our tests it moved some heavy elements' by next to nothing, and Bi's in Bi₂Se₃ by over half.", "The remaining notes are on the crystal's structure and ground state.", "The gap in r²SCAN+rVV10 is typically 20 to 30% too narrow, by our tests.", "With spin–orbit coupling a gap in r²SCAN+rVV10 is usually too narrow, so it needn't be nearer the real one than the gap without."], "structure": {"cell": {"a": 7.194, "b": 9.148, "c": 9.273, "alpha": 90.13, "beta": 108.41, "gamma": 94.76}, "sites": [["Sr", "1a", 0, 0, 0], ["Sb", "2i", 0.1973, 0.3115, 0.7403], ["Sb", "2i", 0.2525, 0.9153, 0.4469], ["Sb", "2i", 0.2588, 0.6295, 0.1606], ["S", "2i", 0.0877, 0.327, 0.9761], ["S", "2i", 0.0943, 0.0426, 0.7074], ["S", "2i", 0.1324, 0.6365, 0.4205], ["S", "2i", 0.3669, 0.8976, 0.2181], ["I", "2i", 0.3065, 0.2587, 0.4059], ["I", "2i", 0.3569, 0.6929, 0.8808]], "relaxed_in": "r²SCAN+rVV10", "starting_structure": "a guess, made by putting other elements into another crystal's structure, and relaxing or resizing it with learned potentials"}, "values": {"sites": {"Sb1": {"isomer_shift_mm_per_s": -4.76, "quadrupole_coupling_mm_per_s": 11.09, "Vzz_1e21_V_per_m2": -25.3, "asymmetry": 0.2, "Vzz_axis": "at 43° to its shortest bond (to S)"}, "Sb2": {"isomer_shift_mm_per_s": -5.86, "quadrupole_coupling_mm_per_s": 8.31, "Vzz_1e21_V_per_m2": -19.0, "asymmetry": 0.29, "Vzz_axis": "at 50° to its shortest bond (to S)"}, "Sb3": {"isomer_shift_mm_per_s": -5.62, "quadrupole_coupling_mm_per_s": 9.27, "Vzz_1e21_V_per_m2": -21.1, "asymmetry": 0.34, "Vzz_axis": "at 39° to its shortest bond (to S)"}}, "mean_isomer_shift_mm_per_s": -5.41}, "ground_state": {"method": "r²SCAN+rVV10", "program": "dft", "energy_above_hull_meV_per_atom": 4, "magnetic_order": "none"}, "notes_on_the_results": {"notes": ["By Löwdin's projections, Sb1's valence shell holds 1.82 s and 2.43 p electrons, of which the p orbital along the axis of Vzz holds 0.98 electrons, and the two across it 0.73 each on average; Sb2's valence shell holds 1.86 s and 2.39 p electrons, of which the p orbital along the axis of Vzz holds 0.91 electrons, and the two across it 0.74 each on average; Sb3's valence shell holds 1.86 s and 2.41 p electrons, of which the p orbital along the axis of Vzz holds 0.92 electrons, and the two across it 0.74 each on average. These counts move charge from anions to cations, so they compare only between sites with like neighbours, and to about 0.03 electron. In our tests such counts followed large changes of a gradient, but not always those of about 10%. In a few test crystals an s electron was worth about −19 mm/s of shift, and a p electron +1."]}, "run_times": {"this_property": ["r²SCAN+rVV10 single point with electric field gradients (19 atoms, 72 k-points): 32 s on 16 vCPUs (Intel Xeon).", "r²SCAN+rVV10 single point (19 atoms, 72 k-points): 41 s on 16 vCPUs (Intel Xeon).", "Together these used 19 vCPU-minutes."]}}